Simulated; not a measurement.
{"formula": "Rb3La2PuTe6", "space_group": "C2/m", "property": "magnetic ground state among collinear orders", "method": {"name": "r²SCAN+rVV10", "program": "dft", "known_error": "On compounds of Ce, Yb and the actinides in our tests, it told rightly whether a magnet has a net moment or is an antiferromagnet in 29 of 41, and gave moments to 30 of 43 that have no magnetic order."}, "notes": ["The moments are spins alone, and a site's is that within a sphere whose radius is about 0.4 of its atom's shortest bond.", "The values with spin–orbit coupling rest on a further run, with no atom moved and the spins started along c. All the others leave it out. A small change in an actinide's spin doesn't show that the coupling matters little.", "A partly filled 5f shell has several states in r²SCAN, and a calculation can end in one that is up to 0.1 eV per atom above the lowest, with another gap and another ranking of the magnetic orders.", "The moments on plutonium are the spins alone, without the orbital moment, which opposes the spin and is usually as large or larger. The real moments on plutonium, and their order, may be quite different, or they may vanish. With five 5f electrons plutonium's real moment is about 1 μB at most, and with six it is zero, so a larger spin here doesn't mean a larger real moment.", "With moments on an open 5f shell, the gap in r²SCAN+rVV10 was typically one to two thirds of HSE06's in our tests, both without spin–orbit coupling, which may narrow them."], "caution": "Some of these results are doubtful; see the notes after them.", "values": {"magnetic_order": "ferromagnetic", "kind_of_order_is_decided_in_this_method": false, "net_moment_μB_per_formula_unit": 5.0, "magnetisation_T": 0.12, "site_moments_μB": {"Pu": 4.98}, "with_spin_orbit": {"sizes_of_spin_moments_μB": {"Pu": 4.8}, "net_spin_moment_μB_per_formula_unit": 4.87}, "without_it_on_the_same_k_points": {"sizes_of_spin_moments_μB": {"Pu": 4.98}, "net_spin_moment_μB_per_formula_unit": 5.0}, "list_of_orders": [{"order": "parallel spins", "energy_meV_per_magnetic_atom": 0}, {"order": "spins opposed in all of the Pu–Pu pairs at 8.10 Å and all at 8.82 Å", "energy_meV_per_magnetic_atom": 0.1}, {"order": "spins opposed in all of the Pu–Pu pairs at 8.10 Å and none at 8.82 Å", "energy_meV_per_magnetic_atom": 0.1}, {"order": "spins opposed in none of the Pu–Pu pairs at 8.10 Å and all at 8.82 Å", "energy_meV_per_magnetic_atom": 0.4}]}, "structure": {"cell": {"a": 8.121, "b": 14.015, "c": 8.823, "beta": 107.84}, "sites": [["Rb", "2a", 0, 0, 0], ["Rb", "4g", 0, 0.3314, 0], ["La", "4h", 0, 0.1664, 0.5], ["Pu", "2d", 0, 0.5, 0.5], ["Te", "4i", 0.242, 0, 0.7087], ["Te", "8j", 0.2329, 0.3364, 0.7077]], "relaxed_in": "r²SCAN+rVV10", "starting_structure": "a calculated one from the Alexandria database"}, "ground_state": {"method": "r²SCAN+rVV10", "program": "dft", "energy_above_hull_meV_per_atom": 0}, "notes_on_the_results": {"notes": ["By their coarse meshes of k-points, the list's energies can be several meV off.", "The magnetic order is undecided, since the lowest states are too close to rank with confidence. One of them has opposed spins and no net moment, and the values are for another. The spins lie 8.1 Å or more apart and hardly couple, so they would be paramagnetic at all but the lowest temperatures.", "This is the lowest state found from six collinear starts. The list's distances and energies, per Pu, are from rougher runs with fewer k-points, on the structure relaxed from parallel spins. The gap depends on the order: in r²SCAN+rVV10 and on the same k-points, another state, with opposed spins and no net moment, has a gap that is 0.10 eV wider. The list leaves out further states, from +1.5 up."]}}